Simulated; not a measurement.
{"formula": "Ag4Sb3Se8", "space_group": "R-3m", "property": "optical response and colour of a metal", "method": {"name": "r²SCAN+rVV10", "program": "dft", "known_error": "In our tests on 21 metals, its reflectance near 633 nm missed the measured one by 4 percentage points in the median, but by 19 to 28 in copper, TiN and AuAl₂, and in an earlier test by 38 in VN."}, "notes": ["The spectrum is that of independent particles, without local fields or spin–orbit coupling. The free electrons' damping isn't calculated, but taken as 0.1 eV. The transitions between bands are smeared by 0.1 eV, and their lifetimes, which would smooth peaks and dips, are left out.", "A reflectance is a flat surface's at normal incidence, and the colour is that of its mirror reflection in daylight. They and ε are means over polarisations. The film is free-standing and has that mean ε, and the sunlight is AM1.5G. The sphere is far smaller than the wavelength, and a value for a range is a mean over photon energy.", "r²SCAN+rVV10 puts the filled d bands of Ag too high, so any transitions from them begin too low, in a true metal by some tenths of an eV.", "The lowest plasmon is taken as the first energy at which ε₁ rises through zero with an ε₂ under 2, or under 5 if that zero is sharp. The strongest peak of energy loss can lie far higher."], "structure": {"cell": {"a": 7.935, "c": 20.688}, "sites": [["Ag", "3a", 0, 0, 0], ["Ag", "3b", 0, 0, 0.5], ["Ag", "6c", 0, 0, 0.3671], ["Sb", "9d", 0.5, 0, 0.5], ["Se", "6c", 0, 0, 0.245], ["Se", "18h", 0.1581, 0.8419, 0.0842]], "relaxed_in": "r²SCAN+rVV10", "starting_structure": "a calculated one from the Alexandria database"}, "values": {"unscreened_plasma_energy_of_free_electrons_eV": 2.54, "least_unscreened_plasma_energy_over_polarisations_eV": 2.45, "polarisation_of_plasmon_and_onset": "none, as they are those of the mean ε", "lowest_plasmon_eV": 0.97, "interband_onset_eV": null, "width_of_clear_window_above_plasmon_eV": 0.0, "reflectance_percent": {"450 nm": 41, "550 nm": 36, "633 nm": 34, "650 nm": 34}, "permittivity_at_633_nm": {"ε1": 12, "ε2": 6.8}, "interband_ε2": {"0.5 eV": 19, "0.75 eV": 4.7, "1 eV": 2.2, "1.25 eV": 3.1, "1.5 eV": 5.5, "2 eV": 7.2, "3 eV": 15, "5 eV": 8.2}, "colour_CIELAB": {"L*": 67, "a*": 0, "b*": -6, "C*": 6}, "sunlight_absorbed_by_an_opaque_piece_percent": 62, "daylight_through_a_10_nm_film_percent": 41, "width_of_hyperbolic_range_eV": 0.0, "absorption_of_a_small_sphere_in_water_um2_per_um3": {"400 to 700 nm": 7.5, "700 to 1350 nm": 6.3}, "mean_interband_ε2_from_800_to_2500_nm": 5.0}, "ground_state": {"method": "r²SCAN+rVV10", "program": "dft", "energy_above_hull_meV_per_atom": 74, "magnetic_order": "none"}, "notes_on_the_results": {"notes": ["The free electrons' plasma energy is 2.54 eV (2.6 across c and 2.5 along c). With the transitions between bands, the lowest plasmon lies at 0.97 eV, where the mean ε₁ rises through zero and ε₂, with the free electrons' part, is 3.0. With such a loss a zero counts only if its width is under a fifth of its energy, and this one's width is 0.17 eV, which depends on the assumed damping. By axis, the lowest plasmons are: 1.01 eV across c and none under 8 eV (a zero at 0.89 eV is too damped) along c.", "Up to 8 eV, the mean ε₂ of the transitions between bands has a local peak of 17 at 3.3 eV. It is already over 1 at 0.3 eV, the lowest energy that is looked at, so no onset is given. It is over 1 at the plasmon, so no clear window, in which it would stay under 1, opens there.", "At 633 nm, depending on the polarisation, it reflects 34% across c and 36% along c, a contrast of 2 points.", "Between 0.5 and 5 eV, a small sphere of it in water absorbs with its most prominent peak at 0.93 eV, where its cross-section for each volume is 25 μm² per μm³ and ε is −3.1 + 3.0i for the polarisation that absorbs most. By 5 eV that cross-section has risen further, to 65. The sphere's plasmon needs ε₁ near −3.5 and a small ε₂.", "From 6.79 eV to 7.22 eV, ε₁ is negative for one polarisation and positive for another, and that is the widest of several such stretches. But to count as hyperbolic it has to be larger in size than ε₂ in both, and no such range is 0.05 eV wide. Within that stretch it comes nearest at 7.08 eV, where ε is 0.24 + 4.2i across c and −1.4 + 3.8i along c."]}, "run_times": {"this_property": ["r²SCAN+rVV10 single point with independent-particle optics (15 atoms, 196 k-points, 230 bands, k·p interpolation between the k-points): 84 s on 16 vCPUs (Intel Xeon)."]}}